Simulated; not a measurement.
{"property": "capture of carriers at a defect's level", "host": "wurtzite AlN", "formula": "AlN", "space_group": "P6_3mc", "defect": "Ir on a site of Al", "symbol": "Ir_Al", "level": "(+2/+1)", "series": ["Capture at the levels of Ir_Al in wurtzite AlN", "Capture at the (+2/+1) level of Ir_Al in wurtzite AlN, alone and with a neighbouring defect", "Capture at the (+2/+1) level of defects on a site of Al in wurtzite AlN", "Capture at the (+2/+1) level of Ir on a cation's site, in several hosts"], "method": "Every value is calculated by DFT, and not measured, in our plane-wave PAW DFT code. Each is under its method's name: the screened hybrid HSE06; DD-r²SCAN, which is r²SCAN with a share of 1/ε∞ = 0.236 of unscreened exact exchange; the middle-range hybrid HISS; or plain r²SCAN, whose gap is too narrow. The cell has 160 sites, on r²SCAN's lattice, with one mean-value k-point and smooth cutoffs centred on 480 eV (HSE06 and HISS) and 570 eV (DD-r²SCAN and r²SCAN). Each charge's start came from a search of many sites, shapes and spins in r²SCAN and HSE06. HSE06 relaxed those starts. To find two states that a downhill path joins, one charge's structure is then given the other charge and relaxed. Each method relaxed both states at those spins, and followed each along the line through the minima, with closed shells kept unpolarised. Lower electronic states were searched for at both minima's structures, and not at the other points. The points take a looser SCF tolerance than the default, which moved a test's energy by under 0.2 meV. Where the carrier leaves its orbital on the defect, the difference of the two curves is extended as a straight line. Levels have Kumagai and Oba's correction (Phys. Rev. B 89, 195205), and count from that method's own band edges. The ions beyond the cell are added, as a second vibration that a point charge displaces, to the relaxation energies, Huang–Rhys factors, light, barriers and cross-sections. Cross-sections follow Alkauskas, Yan and Van de Walle (Phys. Rev. B 90, 075202), on each method's anharmonic curves. All take HSE06's electron–phonon coupling with the bands within 26 meV of the edge, uncorrected for the cell's charge, and a point charge's Sommerfeld factor at HSE06's harmonic mean mass. That analysis is by our own code. There is no spin–orbit coupling, dispersion term, vibrational entropy or narrowing of the gap by vibrations.", "lab_check": {"result": "This kind missed most of the marks that were set before it was compared with measurements. Only its levels passed. The figures are HSE06's, mostly for Si, Ge and GaN, and no gate oxide or silicon nitride was checked.", "levels": "Passed in HSE06 and DD-r²SCAN, and missed in the other two. 55 of 57 were found, and missed by 0.13 eV on average (10% of the gap), and by up to 0.67. DD-r²SCAN's missed by 0.13, HISS's by 0.18 and r²SCAN's by 0.28. Differences within a host missed by 0.14 eV, which is 90% of their mean size, though those over 0.2 eV had the right sign in 93% of pairs. The only three in oxides (Ga₂O₃ and ZnO) were all about 0.4 eV too shallow (34 to 71% of their depth). HSE06's gaps of GaN and AlN are 8% too narrow, and the other hybrids' 5 to 16% too wide. Oxides' gaps may be further off.", "relaxation_energies": "Missed. 20 were too large by 0.17 eV on average (53% of the measured mean), as an offset and not a factor, and the other hybrids' were larger still. In GaN about 0.07 eV of that comes from how the measured ones are defined. Changes within a host were good to 28%, and those over 0.1 eV had the right sign in 96% of pairs. Ten phonon energies were 37% too low, largely as they leave out the ions beyond the cell.", "light": "Missed. All 16 energies were too low, by 0.45 eV on average (17%; DD-r²SCAN's missed by 12% and HISS's by 11%) and by up to 1.3 in ZnO, though changes over 0.2 eV within a host all had the right sign. Ten widths in GaN were within 11% on average, but their order was unreliable.", "cross_sections": "Missed badly. 30 of 44 got a value. The 16 that release under three times their relaxation energy were off by a median factor of 10, and by up to 10⁵. The other 14 were off by a median factor of about 6,000, and by up to 10¹⁰ or more, nearly all too low, as were all 7 at attractive centres.", "barriers": "Missed. The cross-sections' own had a value for only 11, which missed by 0.02 eV on average, or as much as their size. Of the 16 classical barriers on the curves, 8 were under 0.1 eV, and the rest were 0.12 to 2.3 eV. So a high barrier or a small cross-section here doesn't show that the real capture is slow."}, "known_error": "A random sample, of 69 levels of 25 defects, was repeated in HSE06 in a cell about twice as large, at one k-point. In gaps over 2 eV the levels moved by 0.3% of the gap on average, the relaxation energies by 1.5% of their mean and the barriers by 5% of theirs. In narrower gaps those were 1.3%, 7% and 27%, the last mostly in a few cases. Cross-sections typically moved under twofold, but at worst by over 10⁵ (in Ge). By the later, fuller set of those repeats, about one in nine distances between the minima, and one in seven Huang–Rhys factors, moved by 10% or more. Searching 26 crossings in all coordinates changed their barriers by about 20% of their mean, and lowered 5 by over 0.1 eV. In a small cell, VASP's HSE06 repeated 172 sums of the two relaxation energies to 0.3% of their mean in the wider gaps, and to 0.5% in the narrower. In one more it ended in another electronic state, and was 55% higher. A barrier that rests on an extended curve is rough. Searching 47 defects again, with three times the random moves, found a state that was over 0.1 eV lower at 5 of their 154 stable charges (3%), all in oxides.", "definitions": "Q is the mass-weighted distance along the straight line from the higher charge's minimum (x = 0) to the lower's (x = 1). A charge's relaxation energy is its energy at the other's structure above its own minimum. Its phonon energy is from the cell's curvature along Q about that minimum, and its Huang–Rhys factor counts the phonons in its relaxation. A barrier on the curves is the least classical energy at which the two states meet, with the carrier at its band's edge. Tunnelling or a crossing off the line can make a real activation energy far lower, and a repulsive centre's field adds to it. Marcus's is (released − λ)²/4λ, for the mean relaxation energy λ, where the two are within twofold. A capture is inverted if it releases more than the final charge's relaxation energy. Light's energies are vertical ones, between the level and that band's edge. They're given where they lie in the gap and both charges keep the carrier on the defect, and don't show that it glows. A width is at half height, for a Gaussian. It takes one vibration along the line for all those in the cell, and so is narrower than they would give wherever soft and stiff ones both take part. A cross-section is for direct capture by many phonons alone, into one final structure, and is the coefficient over √(3kT/m), with the density-of-states mass. It leaves out capture through excited or hydrogen-like states, other vibrations, Auger capture and light, so a real one can be far larger. The carrier is taken to be in its band, though many oxides trap holes by themselves. A host's atom between the sites, with an empty site beside it, has sometimes just swung aside by about 1 Å, with its bonds whole. A small v is a vacancy.", "band_gap_eV": {"HSE06": 5.59, "DD-r²SCAN": 6.65, "HISS": 6.62, "r²SCAN": 4.91}, "level_above_valence_band_eV": {"HSE06": 1.59, "DD-r²SCAN": 1.97, "HISS": 1.88, "r²SCAN": 1.13}, "distance_between_the_minima_u½Å": {"HSE06": 1.39, "DD-r²SCAN": 1.33, "HISS": 1.38, "r²SCAN": 1.38}, "longest_move_of_an_atom_Å": {"HSE06": 0.13, "DD-r²SCAN": 0.14, "HISS": 0.14, "r²SCAN": 0.13}, "part_of_each_relaxation_energy_from_ions_beyond_the_cell_eV": 0.2, "states": [{"charge": 2, "net_spin_μB": 0, "structure_in_HSE06": "One Ir lies on a 4-fold site of Al, with 4 N at 1.90 to 2.03 Å.", "relaxation_energy_eV": {"HSE06": 0.74, "DD-r²SCAN": 0.77, "HISS": 0.82, "r²SCAN": 0.68}, "phonon_energy_meV": {"HSE06": 49, "DD-r²SCAN": 53, "HISS": 53, "r²SCAN": 47}, "Huang_Rhys_factor": {"HSE06": 13.0, "DD-r²SCAN": 13.0, "HISS": 13.0, "r²SCAN": 12.0}}, {"charge": 1, "net_spin_μB": 1, "structure_in_HSE06": "One Ir lies on a 4-fold site of Al, with 4 N at 1.97 to 2.06 Å.", "relaxation_energy_eV": {"HSE06": 0.77, "DD-r²SCAN": 0.81, "HISS": 0.85, "r²SCAN": 0.72}, "phonon_energy_meV": {"HSE06": 50, "DD-r²SCAN": 54, "HISS": 54, "r²SCAN": 48}, "Huang_Rhys_factor": {"HSE06": 13.0, "DD-r²SCAN": 13.0, "HISS": 14.0, "r²SCAN": 13.0}}], "electron_capture": {"reaction": "Ir_Al(+2) + e⁻ → Ir_Al(+1)", "centre": "attractive", "energy_released_eV": {"HSE06": 4.01, "DD-r²SCAN": 4.68, "HISS": 4.74, "r²SCAN": 3.77}, "barrier_rests_on_an_extended_curve_in": "HSE06, DD-r²SCAN, HISS and r²SCAN", "barrier_on_the_curves_eV": {"HSE06": "over 2.5", "DD-r²SCAN": "over 2.5", "HISS": "over 2.5", "r²SCAN": "over 2.5"}, "Marcus's_barrier_eV": {"HSE06": "over 2.5", "DD-r²SCAN": "over 2.5", "HISS": "over 2.5", "r²SCAN": "over 2.5"}, "emitted_light_eV": {"HSE06": 3.24, "DD-r²SCAN": 3.87, "HISS": 3.88, "r²SCAN": 3.06}, "its_width_at_0_K_eV": {"HSE06": 0.51, "DD-r²SCAN": 0.55, "HISS": 0.57, "r²SCAN": 0.51}, "absorbed_light_that_frees_the_carrier_eV": {"HSE06": 4.75, "DD-r²SCAN": 5.45, "HISS": 5.55, "r²SCAN": 4.46}, "doubts_on_the_cross_section": "In HSE06 the capture releases over three times its relaxation energy, where one vibration gives far too little, and other routes usually take over. An attractive centre often captures much faster through its hydrogen-like states.", "direct_multiphonon_cross_section_at_300_K_cm²": {"HSE06": "under 1e-24", "DD-r²SCAN": "under 1e-24", "HISS": "under 1e-24", "r²SCAN": "under 1e-24"}, "in_HSE06": {"coupling_eV_per_u½Å": 0.05, "coupling_taken_at": "Ir_Al(+1)", "Sommerfeld_factor_at_300_K": 22.0}}, "hole_capture": {"reaction": "Ir_Al(+1) + h⁺ → Ir_Al(+2)", "centre": "repulsive", "energy_released_eV": {"HSE06": 1.59, "DD-r²SCAN": 1.97, "HISS": 1.88, "r²SCAN": 1.13}, "barrier_on_the_curves_eV": {"r²SCAN": 0.08}, "Marcus's_barrier_eV": {"HSE06": 0.23, "DD-r²SCAN": 0.44, "HISS": 0.33, "r²SCAN": 0.07}, "emitted_light_eV": {"HSE06": 0.84, "DD-r²SCAN": 1.2, "HISS": 1.07, "r²SCAN": 0.45}, "its_width_at_0_K_eV": {"HSE06": 0.51, "DD-r²SCAN": 0.53, "HISS": 0.54}, "absorbed_light_that_frees_the_carrier_eV": {"HSE06": 2.36, "DD-r²SCAN": 2.78, "HISS": 2.73, "r²SCAN": 1.85}, "doubts_on_the_cross_section": "The coupling along the line is very weak, as it is where symmetry forbids it, so other vibrations, or a band just past the edge, may carry the capture. The coupling is that of one of several orbitals of nearly the same energy, so the carrier's own may differ.", "direct_multiphonon_cross_section_at_300_K_cm²": {"HSE06": 2e-23, "DD-r²SCAN": "under 1e-24", "HISS": 2.7e-24, "r²SCAN": 4.7e-22}, "in_HSE06": {"coupling_eV_per_u½Å": 0.0006, "coupling_taken_at": "Ir_Al(+2)", "Sommerfeld_factor_at_300_K": 0.0011, "coefficient_at_300_K_cm³_per_s": 1.9e-16, "cross_section_cm²": {"150 K": 1.6e-24, "450 K": 9.4e-23}, "its_activation_energy_near_300_K_eV": 0.1}}, "agreement_between_methods": {"the_level_lies": {"in the gap's lower half": "HSE06, DD-r²SCAN, HISS and r²SCAN"}, "the_lower_barrier_on_the_curves_is": {"the hole's": "HSE06, DD-r²SCAN, HISS and r²SCAN"}, "the_electron's_capture_is": {"inverted": "HSE06, DD-r²SCAN, HISS and r²SCAN"}, "the_hole's_capture_is": {"inverted": "HSE06, DD-r²SCAN, HISS and r²SCAN"}, "range_of_λ_among_the_hybrids_as_percent_of_its_mean": 10}, "atoms_in_HSE06": {"orbital_that_takes_the_carrier": "By Löwdin's projections at x = 0.5 and one k-point, which can make like atoms differ, it has 45% on Ir1 (mostly d), 18% on N1 (mostly p), 14% on N3 (mostly p) and 7% on N2 (mostly p), and 1% on the half of the atoms that is furthest from the defect.", "bonds_and_near_distances_that_change_most_Å_from_+2_to_+1": ["N3–Ir1 1.906 → 1.992", "Al3–N3 1.955 → 1.872", "Al2–N1 1.955 → 1.876", "N2–Ir1 1.905 → 1.980", "N1–Ir1 1.905 → 1.973", "Al1–N2 1.953 → 1.890"], "columns": "atom | place at x = 0, in Å from the defect's middle | move to x = 1, in Å | moments at x = 0 and 1, in μB | Bader charges likewise", "nearest_atoms": ["Ir1 | 0.00 0.00 0.00 | 0.06 -0.01 0.00 | 0.00 0.57 | 1.36 1.14", "N1 | 1.62 -0.93 -0.39 | 0.10 -0.09 0.00 | 0.00 0.10 | -1.84 -2.03", "N2 | -1.62 -0.93 -0.39 | -0.04 0.02 0.00 | 0.00 0.07 | -1.84 -1.95", "N3 | 0.00 1.87 -0.39 | -0.06 0.07 0.00 | 0.00 0.09 | -1.84 -2.00", "N4 | 0.00 0.00 2.03 | 0.02 0.00 0.03 | 0.00 0.02 | -1.92 -1.99", "Al1 | -3.18 0.03 0.26 | 0.02 0.01 -0.01 | 0.00 0.02 | 2.48 2.48", "Al2 | 1.57 -2.77 0.27 | 0.02 0.00 -0.01 | 0.00 0.02 | 2.48 2.49", "Al3 | -1.62 2.75 0.26 | -0.01 0.00 -0.01 | 0.00 0.02 | 2.48 2.48"]}, "curves_in_HSE06": {"columns": "x | Q in u½Å | the cell's energy in eV above its own minimum, of Ir_Al(+2) | of Ir_Al(+1). Brackets mark a point that the curve leaves out, as one charge's electrons are changing their state there or before it, and a dash one that wasn't obtained.", "points": ["-2.09 | -2.92 | 2.603 | –", "-1.55 | -2.15 | 1.404 | –", "-1.02 | -1.42 | 0.605 | –", "-0.50 | -0.70 | 0.144 | (1.159)", "0.00 | 0.00 | 0.000 | 0.571", "0.25 | 0.35 | 0.035 | 0.324", "0.50 | 0.70 | 0.138 | 0.144", "0.75 | 1.04 | 0.308 | 0.036", "1.00 | 1.39 | 0.543 | 0.000", "1.49 | 2.08 | 1.188 | 0.139", "2.02 | 2.82 | 2.137 | 0.598", "2.57 | 3.58 | 3.367 | 1.397", "3.15 | 4.39 | 4.922 | 2.596"]}, "host_crystal": {"primitive_cell_Å": ["3.1071 0.0000 0.0000", "-1.5536 2.6908 0.0000", "0.0000 0.0000 4.9789"], "supercell_matrix": [[-4, 0, 0], [1, -2, 2], [2, 5, 0]], "nearest_image_Å": 12.4, "means_over_directions_in_r²SCAN": {"optical_permittivity": 4.24, "static_permittivity": 8.23, "mean_longitudinal_optical_phonon_meV": 113}, "masses_of_one_band_and_valley_in_HSE06": {"electron": {"density_of_states": 0.3, "harmonic_mean": 0.3}, "hole": {"density_of_states": 1.6, "harmonic_mean": 0.64}}}, "run_times": ["HSE06 relaxation and search for lower electronic states in our DFT code, 3 runs (160 atoms): 20 to 32 s each on one H100.", "HSE06 in our DFT code: both charges' relaxations, the points of both curves, and the searches for lower electronic states (160 atoms): 163 s on one H100.", "HSE06 relaxation of the perfect supercell, and band edges in the primitive cell, in our DFT code (160 atoms): 16 s on one H200.", "HSE06 electron–phonon couplings with the band edges in our DFT code (160 atoms): 92 s on one H100.", "DD-r²SCAN in our DFT code: both charges' relaxations, the points of both curves, and the searches for lower electronic states (160 atoms): 251 s on one H100.", "DD-r²SCAN relaxation of the perfect supercell, and band edges in the primitive cell, in our DFT code (160 atoms): 19 s on one H100.", "HISS in our DFT code: both charges' relaxations, the points of both curves, and the searches for lower electronic states (160 atoms): 267 s on one H100.", "HISS relaxation of the perfect supercell, and band edges in the primitive cell, in our DFT code (160 atoms): 34 s on one H200.", "r²SCAN in our DFT code: both charges' relaxations, the points of both curves, and the searches for lower electronic states (160 atoms): 738 s on 32 vCPUs (AMD EPYC 9755).", "r²SCAN relaxation of the perfect supercell, and band edges in the primitive cell, in our DFT code (160 atoms): 27 s on 32 vCPUs (Intel Xeon)."]}